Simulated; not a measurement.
{"formula": "CuMg2InS4", "space_group": "I-42m", "property": "band gap", "method": {"name": "HSE06, without phonons or spin–orbit coupling, but for the values that name the coupling", "program": "dft", "known_error": "In our tests on 80 compounds of Cu or Ag, HSE06 missed the measured gap by 0.35 eV on average, and was usually too narrow."}, "values": {"band_gap_eV": 2.41, "gap_type": "direct", "valence_top_at": "Γ", "conduction_bottom_at": "Γ", "least_direct_gap_eV": 2.41, "band_gap_with_spin_orbit_eV": 2.38}, "structure": {"cell": {"a": 5.609, "c": 11.158}, "sites": [["Cu", "2a", 0, 0, 0], ["Mg", "4d", 0, 0.5, 0.25], ["In", "2b", 0, 0, 0.5], ["S", "8i", 0.2385, 0.2385, 0.1223]], "relaxed_in": "r²SCAN", "starting_structure": "a calculated one, made by putting other elements into a structure from the Materials Project or the Crystallography Open Database and relaxing it with the learned potential PET-OMat"}, "ground_state": {"method": "r²SCAN", "program": "dft", "energy_above_hull_meV_per_atom": 28, "band_gap_eV": 1.53, "magnetic_order": "none"}, "notes_on_the_results": {"notes": ["The gap with spin–orbit coupling is HSE06's, less the 0.03 eV that the coupling takes from the gap in r²SCAN on this structure."]}, "run_times": {"this_property": ["HSE06 single point (8 atoms, 75 k-points): 23 s on 16 vCPUs (AMD EPYC).", "r²SCAN+SOC single point with band energies (8 atoms, 75 k-points, with a search for the band edges): 51 s on 16 vCPUs (Intel Xeon).", "Together these used 20 vCPU-minutes.", "Of these, the runs added for a study of the band edges with spin–orbit coupling used 14 vCPU-minutes."]}}